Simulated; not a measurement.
{"formula": "GaAlTe3", "space_group": "Cc", "property": "dielectric response", "method": {"name": "r²SCAN perturbation theory for the field, and r²SCAN+rVV10 finite displacements for the vibrations, at 0 K", "program": "dft", "known_error": "In our tests against measurements, in r²SCAN, electronic permittivities of main-group and closed-shell compounds were typically 4% too high (65 crystals), and static ones under 20 were 4% off (85, mostly measured at room temperature)."}, "notes": ["In our tests on crystals that have gaps under 1.5 eV and no Pb or Bi, the electronic permittivity was up to 40% off.", "The indices and the reflectance, at normal incidence, hold well below the gap and above the vibrations, and the polarisability is by Clausius and Mossotti's relation. A single permittivity is a mean over directions, and the single index and the reflectance follow from the mean electronic permittivity. The principal indices are listed lowest first, and the birefringence is their spread.", "Tensors have x along a and y in the plane of a and b, and a Born tensor is that of the atom at its site's listed position, with a row for each direction of the field. An element's sites are numbered in the structure's order.", "The listed frequencies are harmonic, at Γ and transverse, with each degenerate set given once. Stability away from Γ wasn't calculated.", "The static permittivity is for a cell that keeps its shape, so it leaves out any part from a piezoelectric strain.", "The values leave out spin–orbit coupling.", "The remaining notes are on the crystal's structure and ground state.", "Without spin–orbit coupling, a narrow gap in r²SCAN+rVV10 of a compound of Sb, Te, Hg or Tl can be too wide as well as too narrow.", "With spin–orbit coupling a gap in r²SCAN+rVV10 is usually too narrow, so it needn't be nearer the real one than the gap without."], "caution": "Some of these results are doubtful; see the notes after them.", "structure": {"cell": {"a": 7.243, "b": 12.686, "c": 7.218, "beta": 108.55}, "sites": [["Ga", "4a", 0, 0.2505, 0], ["Al", "4a", 0.0284, 0.0866, 0.5042], ["Te", "4a", 0.3623, 0.4225, 0.6183], ["Te", "4a", 0.3894, 0.2375, 0.1119], ["Te", "4a", 0.3994, 0.083, 0.6456]], "relaxed_in": "r²SCAN+rVV10", "starting_structure": "a calculated one, made by putting other elements into a structure from the Materials Project or the Crystallography Open Database and relaxing it with the learned potential PET-OMat"}, "values": {"static_permittivity": 11.7, "electronic_permittivity": 8.62, "ionic_permittivity": 3.03, "refractive_index": 2.94, "principal_refractive_indices": [2.89, 2.898, 3.02], "birefringence": 0.13, "reflectance_below_the_gap": 0.242, "electronic_polarisability_Å3_per_formula_unit": 26.9, "static_permittivity_tensor": [[10.8, 0, -0.7], [0, 10.8, 0], [-0.7, 0, 13.3]], "electronic_permittivity_tensor": [[8.45, 0, -0.18], [0, 8.35, 0], [-0.18, 0, 9.07]], "born_charges_e": [{"site": "Ga", "mean": 2.55, "tensor": [[2.49, -0.45, 0.07], [0.43, 2.51, 0.26], [0.14, -0.24, 2.66]]}, {"site": "Al", "mean": 2.43, "tensor": [[2.56, -0.54, -0.13], [0.77, 2.32, -0.06], [-0.18, 0.17, 2.42]]}, {"site": "Te1", "mean": -1.75, "tensor": [[-0.92, -0.13, 0.46], [-0.1, -2.2, 0.09], [0.44, -0.1, -2.12]]}, {"site": "Te2", "mean": -1.57, "tensor": [[-1.91, -0.66, -0.3], [-0.42, -1.17, 0.53], [-0.37, 0.71, -1.63]]}, {"site": "Te3", "mean": -1.67, "tensor": [[-2.22, -0.26, -0.11], [-0.4, -1.46, -0.11], [-0.04, -0.17, -1.33]]}], "infrared_active_frequencies_cm-1": [42, 42, 51, 62, 69, 70, 79, 83, 94, 95, 98, 115, 134, 139, 142, 178, 183, 190, 197, 219, 223, 263, 282, 285, 295, 346, 350], "permittivity_that_each_adds": [0.03, 0.4, 0.07, 0.26, 0.1, 0.0, 0.06, 0.01, 0.03, 0.03, 0.02, 0.02, 0.02, 0.0, 0.0, 0.37, 0.06, 0.06, 0.19, 0.18, 0.21, 0.32, 0.09, 0.08, 0.21, 0.01, 0.2], "other_optical_frequencies_cm-1": [], "highest_polar_longitudinal_frequency_cm-1": 363}, "ground_state": {"method": "r²SCAN+rVV10", "program": "dft", "energy_above_hull_meV_per_atom": 2, "magnetic_order": "none"}, "notes_on_the_results": {"notes": ["The least direct gap is only 1.40 eV in r²SCAN+rVV10, whose gaps are usually too narrow, so the electronic permittivity and the figures that grow with it may be too large. In our tests r²SCAN's ε∞ was 7% above measurement in GaAs, but 29% in Cu₂O, whose band edge has d states.", "Of the 3.03 that the ions add to the mean permittivity, 0.40 comes from the vibration at 42 cm⁻¹ (kinetic energy 81% Te and 15% Ga), 0.37 from that at 178 cm⁻¹ (60% Ga and 40% Te) and 0.32 from that at 263 cm⁻¹ (83% Al and 17% Te). The polar vibrations' mean frequency, weighted by what each adds and taken over inverse squares, is 87 cm⁻¹.", "The lowest optical vibration's kinetic energy is 83% Te and 14% Ga, and the highest one's 89% Al and 11% Te."]}, "run_times": {"this_property": ["r²SCAN+rVV10 finite-difference Γ-point phonons with their ground state (10 atoms, 80 k-points): 2.4 min on 16 vCPUs (AMD EPYC).", "r²SCAN DFPT permittivity and Born charges with their ground state (10 atoms, 80 k-points, 7×7×7 k-mesh for the density and further k-points of its own for the field's response): 2.1 min on 16 vCPUs (AMD EPYC).", "Together these used 71 vCPU-minutes."]}}